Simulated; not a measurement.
{"formula": "C17H10F5FeNO", "space_group": "P2_1", "property": "refractive index and optical absorption", "method": {"name": "r²SCAN+rVV10 by independent particles, moved to HSE06's gap, without excitons, local fields, phonons or spin–orbit coupling", "program": "dft"}, "notes": ["The onsets rest on HSE06's gap, which is too narrow in such crystals, and leave out excitons, which lower a real edge and so take back much of that error, or reverse it. In our two tests, that gap lay 0.3 and 0.4 eV above the measured edge of absorption.", "Coordinates of k are in the reciprocal axes of the conventional cell."], "caution": "Some of these results are doubtful; see the notes after them.", "values": {"refractive_index_at_long_wavelengths": 1.83, "electronic_permittivity": 3.35, "refractive_index_at_589_nm": 1.9, "refractive_index_at_589_nm_by_polarisation": {"nearly perpendicular to the bc plane": 1.78, "at 6° from c": 1.86, "along b": 2.04}, "birefringence_at_long_wavelengths": 0.18, "birefringence_at_589_nm": 0.259, "abbe_number": 14, "onset_of_direct_absorption_at_1_per_μm_eV": 3.26, "onset_above_band_gap_eV": 0.02, "onset_of_direct_absorption_at_10_per_μm_eV": 3.3, "direct_absorption_at_589_nm_per_μm": 0, "efficiency_of_an_ideal_solar_cell_0.5_μm_thick_by_direct_absorption_percent": 2.2}, "structure": {"cell": {"a": 5.988, "b": 9.833, "c": 11.564, "beta": 93.67}, "sites": [["N", "2a", 0.1455, 0.0011, 0.253], ["H", "2a", 0.0549, 0.0549, 0.6515], ["H", "2a", -0.0479, 0.3757, 0.1725], ["H", "2a", 0.1124, 0.586, 0.9086], ["H", "2a", 0.1301, 0.4079, 0.7649], ["H", "2a", 0.2625, 0.1209, 0.9773], ["H", "2a", 0.3468, 0.6786, 0.3703], ["H", "2a", 0.3938, 0.0736, 0.7893], ["H", "2a", 0.4261, 0.7602, -0.0029], ["H", "2a", 0.3573, 0.3873, 0.0864], ["H", "2a", 0.4454, 0.9424, 0.1807], ["Fe", "2a", 0.1565, 0.6287, 0.1472], ["C", "2a", 0.0693, 0.2861, 0.8832], ["C", "2a", 0.1096, 0.1789, 0.9643], ["C", "2a", 0.0905, 0.6596, 0.976], ["C", "2a", 0.0865, 0.534, 0.298], ["C", "2a", 0.1023, 0.1485, 0.4127], ["C", "2a", 0.09, 0.4388, 0.2051], ["C", "2a", 0.158, 0.8317, 0.1102], ["C", "2a", 0.1671, 0.2531, 0.4876], ["C", "2a", 0.2342, 0.1031, 0.3243], ["C", "2a", 0.2566, 0.7513, 0.0226], ["C", "2a", 0.2655, 0.931, 0.1848], ["C", "2a", 0.3, 0.5982, 0.31], ["C", "2a", 0.3062, 0.4443, 0.1599], ["C", "2a", 0.3719, 0.3164, 0.4775], ["C", "2a", 0.4366, 0.5433, 0.2246], ["C", "2a", 0.437, 0.1728, 0.3151], ["C", "2a", 0.4945, 0.7764, 0.6099], ["O", "2a", 0.2165, 0.34, 0.8125], ["F", "2a", 0.0947, 0.5891, 0.5741], ["F", "2a", 0.0329, 0.2939, 0.5683], ["F", "2a", 0.3008, 0.8398, 0.6224], ["F", "2a", 0.429, 0.6439, 0.7701], ["F", "2a", 0.44, 0.415, 0.5502]], "relaxed_in": "r²SCAN+rVV10", "starting_structure": "a measured one from the Crystallography Open Database"}, "ground_state": {"method": "r²SCAN+rVV10", "program": "dft", "energy_above_hull_meV_per_atom": 418, "magnetic_order": "none"}, "notes_on_the_results": {"notes": ["The shift to HSE06's gap, of 1.33 eV, is probably set by d or f levels. It would then be false for the other transitions, and this spectrum far from the real one.", "Every transition is moved up by 1.33 eV, which makes the least direct gap 3.26 eV, as in HSE06. The band gap in HSE06 is 3.24 eV, and without phonons nothing is absorbed between the two.", "The transition across r²SCAN+rVV10's least direct gap, at the zone-boundary point k = (0, 0, 0.5), is weak: its Kane energy 2|p|²/m is 0.06 eV, as a mean over polarisations. That is summed over the 2 transitions within about 0.03 eV of the lowest. The first transition at that point whose mean Kane energy is 1 eV or more lies 1.05 eV higher. But absorption is strong just above that gap, so the transition across the least direct gap doesn't describe the edge.", "Some polarisation reaches 1 per μm at 3.26 eV, and each has done so by 3.44 eV. But they don't all reach it at once until 4.73 eV.", "Up to 10 eV, the mean ε₂, smoothed by 0.1 eV, has 7 peaks, of which the lowest in energy and the most prominent are 1.3 at 3.4 eV, 3.8 at 4.5 eV, 3.9 at 6.7 eV and 3.3 at 9.0 eV.", "If this gap lies between the filled and the empty d levels of Fe, HSE06 may overstate it, since in pyrite it sets such levels over 1 eV farther apart than GW does (Zhang and Jiang, 2021, Front. Chem. 9, 747972). The onsets would then be too high, and the index too low.", "The remaining notes are on the crystal's structure and ground state.", "The crystal's relaxation moved far from the starting structure.", "Its volume ends 8% smaller than in the measured structure from which it began. The calculation leaves out thermal and zero-point expansion.", "In our tests on crystals of molecules, so narrow a gap in r²SCAN+rVV10 was typically 40 to 50% narrower than HSE06's."], "on_the_method": {"known_error": "In our test on pyrite, in which so large a shift was set by d levels, this method put the edge of absorption over 1 eV too high."}}, "run_times": {"this_property": ["HSE06 single point with band energies (70 atoms, 16 k-points, bands at 4 k-points): 82 s on 32 vCPUs (Intel Xeon).", "r²SCAN+rVV10 single point with independent-particle optics (70 atoms, 36 k-points, 316 bands, k·p interpolation between the k-points): 2.2 min on 16 vCPUs (Intel Xeon).", "r²SCAN+rVV10 single point with independent-particle optics (70 atoms, 36 k-points, 1 k-point for the optics, 100 empty bands): 1.8 min on 16 vCPUs (Intel Xeon).", "Together these used 1.8 vCPU-hours."]}}